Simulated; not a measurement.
{"formula": "AgHg(BF4)F2", "space_group": "P1", "property": "refractive index and optical absorption", "method": {"name": "r²SCAN+rVV10 by independent particles, moved to HSE06's gap, without excitons, local fields, phonons or spin–orbit coupling", "program": "dft", "known_error": "In our tests on 54 crystals with direct gaps over 1.2 eV, it missed the refractive index measured below the gap by 3% on average, while Abbe numbers were about a quarter too high, and absorption near the edge was often only half the measured."}, "notes": ["Local fields, which are strong in a molecule or a molecular ion, would lower the index most along its bonds, and can halve the birefringence. If p, d or f levels of Hg form a band edge, spin–orbit coupling mixes them, which can brighten a weak or forbidden transition, though not one that parity forbids, and can shrink the spread between polarisations.", "The onsets share the error of HSE06's gap. In our tests on 80 compounds of Cu or Ag, HSE06 missed the measured gap by 0.35 eV on average, and was usually too narrow.", "The remaining notes are on the crystal's structure and ground state.", "r²SCAN+rVV10 puts Cu's and Ag's filled d levels too high, so such a compound's gap is typically 1 to 2 eV too narrow, and can close."], "caution": "Some of these results are doubtful; see the notes after them.", "structure": {"cell": {"a": 5.223, "b": 6.384, "c": 4.529, "alpha": 85.68, "beta": 75.07, "gamma": 60.59}, "sites": [["Ag", "1a", 0, 0, 0], ["Hg", "1a", 0.8757, 0.5006, 0.3971], ["B", "1a", 0.5101, 0.0926, 0.6099], ["F", "1a", -0.0209, 0.6443, 0.0129], ["F", "1a", 0.3864, -0.0335, 0.5079], ["F", "1a", 0.4407, 0.3043, 0.4584], ["F", "1a", 0.3996, 0.1336, 0.9254], ["F", "1a", 0.7663, 0.3778, 0.7987], ["F", "1a", 0.8309, -0.0558, 0.5363]], "relaxed_in": "r²SCAN+rVV10", "starting_structure": "a calculated one from the Alexandria database"}, "values": {"refractive_index_at_long_wavelengths": 1.57, "electronic_permittivity": 2.46, "refractive_index_at_589_nm": 1.59, "refractive_index_at_589_nm_by_polarisation": {"at 23° from a": 1.53, "at 41° from b": 1.55, "at 46° from c": 1.68}, "birefringence_at_long_wavelengths": 0.137, "birefringence_at_589_nm": 0.154, "abbe_number": 43, "onset_of_direct_absorption_at_1_per_μm_eV": 4.26, "onset_above_band_gap_eV": 0.4, "onset_of_direct_absorption_at_10_per_μm_eV": 5.59, "direct_absorption_at_589_nm_per_μm": 0, "efficiency_of_an_ideal_solar_cell_0.5_μm_thick_by_direct_absorption_percent": 0.0}, "ground_state": {"method": "r²SCAN+rVV10", "program": "dft", "energy_above_hull_meV_per_atom": 89, "magnetic_order": "none"}, "notes_on_the_results": {"notes": ["Every transition is moved up by 1.57 eV, which makes the least direct gap 3.97 eV, as in HSE06. The band gap in HSE06 is 3.86 eV, and without phonons nothing is absorbed between the two.", "The transition across r²SCAN+rVV10's least direct gap, at Γ, is weak: its Kane energy 2|p|²/m is 0.02 eV, as a mean over polarisations. No transition at that point up to 3.0 eV higher has a mean Kane energy of 1 eV.", "Some polarisation reaches 1 per μm at 4.17 eV, and at 4.85 eV all of them do, a spread of 0.68 eV. The first polarisation lies at 21° from b and the last at 59° from a, 82° apart.", "Up to 11 eV, the mean ε₂, smoothed by 0.1 eV, has peaks of 0.59 at 5.1 eV and 2.0 at 9.6 eV.", "Spin–orbit coupling, which is left out, narrows the least direct gap by 0.10 eV, and may move the onsets by as much.", "The remaining notes are on the crystal's structure and ground state.", "The crystal's relaxation moved far from the starting structure.", "The crystal's strongest bonds, judged by their lengths, formed chains before its relaxation, and now form a three-dimensional network."]}, "run_times": {"this_property": ["HSE06 single point with band energies (9 atoms, 80 k-points, bands at 4 k-points): 15 s on 16 vCPUs (Intel Xeon).", "r²SCAN+rVV10 single point with independent-particle optics (9 atoms, 140 k-points, 70 bands, k·p interpolation between the k-points): 34 s on 4 vCPUs (AMD EPYC).", "r²SCAN+rVV10 single point with independent-particle optics (9 atoms, 140 k-points, 1 k-point for the optics, 14 empty bands): 26 s on 4 vCPUs (AMD EPYC).", "Together these used 8.0 vCPU-minutes."]}}